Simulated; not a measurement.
{"formula": "Li6US6", "space_group": "R-3m", "property": "orbital make-up of the electronic states", "method": {"name": "r²SCAN, with Löwdin's projections of the states", "program": "our DFT code", "known_error": "In our tests on 61 crystals, our DFT code and VASP agreed within 0.05 eV on a centre and 1 point on a share nine times in ten, but another choice of orbitals often changes a share by 10 to 60% of itself, and typically moves a centre by 0.1 eV, or by 0.3 for an early metal's d and 0.7 for a metal's p."}, "notes": ["Our DFT code projects the states on free atoms' orbitals, made orthogonal by Löwdin's method, and our own script averages over energy, so counts and shares are approximate.", "A shell's centre is the mean energy of the middle 80% of its filled states, over all its element's atoms, and its marks are the means around their 10% and 90% points. Its count includes its share of the bonds, so a formally empty shell has one too.", "Energies are from the valence-band top, and states are counted down to −12 eV, or −17 for U 6d and S 3p. A shell may have gaps between its marks, so its centre is a mean and needn't be a level. Weight in a distant band can pull a mark far out, and the centre too.", "In reality the 5f states of U are much changed by spin–orbit coupling and by correlation, which are left out, so their figures are only a rough guide.", "The shares of the highest filled and the lowest empty state are means over any states that are degenerate with them. Those within 0.3 eV can differ, since a flatter band nearby can outweigh that state.", "The rest of the states lies in shells that aren't named, such as most elements' outer s, or in no orbital, as between the atoms. Most metals' empty p shells aren't projected on, so their neighbours' counts and shares take in part of that weight.", "The d shell of U is wide enough to take in part of the neighbours' states, so its weight in the filled states can be too high.", "The remaining notes are on the crystal's structure and ground state.", "With spin–orbit coupling a gap in r²SCAN is usually too narrow, so it needn't be nearer the real one than the gap without."], "structure": {"cell": {"a": 10.267, "c": 9.29}, "sites": [["Li", "18f", 0.3431, 0, 0], ["U", "3a", 0, 0, 0], ["S", "18h", 0.12, 0.88, 0.153]], "relaxed_in": "r²SCAN", "starting_structure": "a calculated one, made by putting other elements into a structure from the Materials Project or the Crystallography Open Database and relaxing it with the learned potential PET-OMat"}, "values": {"filled_shells": {"U 6d": {"electrons_per_atom": 2.9, "centre_eV": null, "lower_mark_eV": null, "upper_mark_eV": -2.0}, "U 5f": {"electrons_per_atom": 2.8, "centre_eV": -1.32, "lower_mark_eV": -2.1, "upper_mark_eV": -0.8}, "S 3p": {"electrons_per_atom": 4.8, "centre_eV": -1.74, "lower_mark_eV": -3.0, "upper_mark_eV": -0.6}}, "shares_within_0.3_eV_of_the_valence_band_top_percent": {"S 3p": 96, "U 5f": 3, "the rest": 2}, "shares_within_0.3_eV_of_the_conduction_band_bottom_percent": {"U 5f": 99}, "shares_of_the_highest_filled_state_percent": {"S 3p": 99, "the rest": 1}, "shares_of_the_lowest_empty_state_percent": {"U 5f": 99}}, "ground_state": {"method": "r²SCAN", "program": "our DFT code", "energy_above_hull_meV_per_atom": 51, "magnetic_order": "none"}, "notes_on_the_results": {"notes": ["Part of U 6d lies far down, among the s bands, which pull its lower mark down to −11.7 eV, and can pull its centre too, which comes out at −4.40 eV, so neither is given as a value.", "The remaining notes are on the crystal's structure and ground state.", "At its size, the gap in r²SCAN is typically 20 to 40% too narrow, by our tests, and can be under half the real one."]}, "run_times": {"this_property": ["Our DFT code, r²SCAN single point with density of states (13 atoms, 5×5×5 k-mesh, 9×9×9 k-mesh for the density of states): 21 s on 16 vCPUs (Intel Xeon)."]}}